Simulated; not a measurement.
{"formula": "Sr4MgSi2N6", "space_group": "Fddd", "property": "band gap under pressure", "method": {"name": "r²SCAN, from cells of slightly less and more volume with the shape and atoms relaxed, at 0 K", "program": "dft", "known_error": "In our tests of r²SCAN on nine mostly stiff crystals without moments, the gap's dE/d ln V was on average 1.0 eV from the measured one and its dE/dP 7 meV per GPa, though a soft crystal's error per GPa can be many times that."}, "notes": ["The remaining notes are on the crystal's structure and ground state.", "The gap in r²SCAN is typically 20 to 30% too narrow, by our tests."], "values": {"gap_slope_with_pressure_meV_per_GPa": 58.5, "gap_slope_with_log_volume_eV": -5.46, "least_direct_gap_slope_with_log_volume_eV": -5.36, "hydrostatic_bulk_modulus_GPa": 93.3}, "structure": {"origin_choice": 2, "cell": {"a": 7.737, "b": 10.449, "c": 19.828}, "sites": [["Sr", "16g", 0.125, 0.125, 0.2912], ["Sr", "16g", 0.125, 0.125, 0.4741], ["Mg", "8a", 0.125, 0.125, 0.125], ["Si", "16e", 0.4675, 0.125, 0.125], ["N", "16f", 0.125, 0.4979, 0.125], ["N", "32h", 0.0871, 0.3707, 0.4456]], "relaxed_in": "r²SCAN", "starting_structure": "a guess, made by putting other elements into another crystal's structure, and relaxing or resizing it with learned potentials"}, "ground_state": {"method": "r²SCAN", "program": "dft", "energy_above_hull_meV_per_atom": 0, "band_gap_eV": 2.49, "magnetic_order": "none"}, "notes_on_the_results": {"notes": ["With 2% less and more volume (steps of 0.02 in ln V), and the shape and atoms relaxed, the pressure changes by +1.95 and −1.78 GPa, which is a bulk modulus of 93.3 GPa. Each 1% of volume changes a by 0.27%, b by 0.41% and c by 0.32%.", "The r²SCAN gap changes by +110 meV when squeezed and by −108 meV when stretched, so dE/d ln V is −5.46 eV and dE/dP is 58.5 meV per GPa.", "The least direct gap changes by +107 meV when squeezed and by −107 meV when stretched, so its dE/d ln V is −5.36 eV and its dE/dP is 57.5 meV per GPa."]}, "run_times": {"this_property": ["r²SCAN relaxation in a fixed cell, 6 runs (26 atoms, 96 k-points): from 15 s (2 steps) to 25 s (4 steps) on 16 vCPUs (AMD EPYC), summing to 2.0 min.", "r²SCAN single point with band energies, 3 runs (26 atoms, 32 k-points, bands at 24 k-points): 10 to 16 s each on 16 vCPUs (AMD EPYC), summing to 36 s.", "Together these used 42 vCPU-minutes."]}}